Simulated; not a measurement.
{"formula": "Sr2Pd4Sn3", "space_group": "Cmce", "property": "orbital make-up of the electronic states", "method": {"name": "r²SCAN, with Löwdin's projections of the states", "program": "our DFT code", "known_error": "In our tests on 61 crystals, our DFT code and VASP agreed within 0.05 eV on a centre and 1 point on a share nine times in ten, but another choice of orbitals often changes a share by 10 to 60% of itself, and typically moves a centre by 0.1 eV, or by 0.3 for an early metal's d and 0.7 for a metal's p."}, "notes": ["Our DFT code projects the states on free atoms' orbitals, made orthogonal by Löwdin's method, and our own script averages over energy, so counts and shares are approximate.", "A shell's centre is the mean energy of the middle 80% of its filled states, over all its element's atoms, and its marks are the means around their 10% and 90% points. Its count includes its share of the bonds, so a formally empty shell has one too.", "Energies are from the Fermi level, and states are counted down to −12 eV, or −17 for Sn 5s and Sn 5p. A shell may have gaps between its marks, so its centre is a mean and needn't be a level. Weight in a distant band can pull a mark far out, and the centre too.", "Densities of states are of both spins, and are converged to about 5%, except beside narrow peaks and in dips. Those at the Fermi level are averaged over about 0.1 eV, so beside a steep edge they take in its tail.", "The rest of the states lies in shells that aren't named, such as most elements' outer s, or in no orbital, as between the atoms. Most metals' empty p shells aren't projected on, so their neighbours' counts and shares take in part of that weight.", "The empty d shell of Sr is projected on for the shares, and not for the counts.", "The d shell of Sr is wide enough to take in part of the neighbours' states, so its weight at the Fermi level can be too high.", "These states are calculated without spin–orbit coupling, which would split Sn 5p."], "structure": {"cell": {"a": 6.304, "b": 16.612, "c": 7.542}, "sites": [["Sr", "8f", 0, 0.1011, 0.4146], ["Pd", "8e", 0.25, 0.4277, 0.25], ["Pd", "8f", 0, 0.1711, 0.0118], ["Sn", "4a", 0, 0, 0], ["Sn", "8e", 0.25, 0.2628, 0.25]], "relaxed_in": "r²SCAN", "starting_structure": "a calculated one from the Alexandria database"}, "values": {"filled_shells": {"Pd 4d": {"electrons_per_atom": 9.4, "centre_eV": -3.09, "lower_mark_eV": -4.3, "upper_mark_eV": -1.9}, "Sn 5s": {"electrons_per_atom": 1.5, "centre_eV": -7.51, "lower_mark_eV": -9.3, "upper_mark_eV": -2.0}, "Sn 5p": {"electrons_per_atom": 3.0, "centre_eV": -2.86, "lower_mark_eV": -5.3, "upper_mark_eV": -0.4}}, "states_at_the_fermi_level_per_eV_per_atom": 0.43, "mean_states_per_eV_per_atom_in_ranges_from_the_fermi_level": {"−1.5 to 0 eV": 0.46, "−0.3 to 0 eV": 0.46, "0 to 0.3 eV": 0.39, "0 to 1.5 eV": 0.38}, "shares_at_the_fermi_level_percent": {"Sn 5p": 41, "Pd 4d": 25, "Sr 4d": 19, "Sn 5s": 5, "the rest": 10}, "states_at_the_fermi_level_per_eV_per_atom_of_its_element": {"Sr 4d": 0.36, "Pd 4d": 0.24, "Sn 5s": 0.064, "Sn 5p": 0.53}}, "ground_state": {"method": "r²SCAN", "program": "our DFT code", "energy_above_hull_meV_per_atom": 31, "magnetic_order": "none"}, "notes_on_the_results": {"notes": ["Within 1.5 eV of the Fermi level the density of states, per eV and atom and averaged over about 0.1 eV, is highest (0.57) at −0.40 eV. Within 1.5 eV of the Fermi level it is lowest (0.29) at +0.90 eV."]}, "run_times": {"this_property": ["Our DFT code, r²SCAN single point with density of states, 2 runs (18 atoms, 180 k-points, 1,089-point k-mesh for the density of states): 66 s to 1.9 min each on 16 vCPUs.", "Of these, the runs added for the analysis of the shells (methods run: r²SCAN) used 30 vCPU-minutes.", "Of these, the runs added for the analysis of the Fermi level (methods run: r²SCAN) used 18 vCPU-minutes.", "A calculation may also rest on runs that weren't added for it."]}}